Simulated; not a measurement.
{"formula": "C15H21Br3", "space_group": "R3", "property": "Bader charges", "method": {"name": "r²SCAN+rVV10, with Bader's analysis of the density", "program": "our DFT code", "known_error": "In our tests on over 100 crystals, our DFT code's and VASP's mean charges of an element differed by 0.01 e in the median, and by about 0.3 e at most, in perchlorates, where our DFT code's match a calculation with all the electrons."}, "notes": ["Sites are numbered by element in the order of the structure's list, and are given only where an element's atoms differ by 0.05 e or more.", "A Bader charge is not an oxidation state: in a salt it's usually smaller, and in an alloy it also counts how the atoms share the space.", "Our own script averages the atoms' charges, and gives any maximum of the density on a bond between two like atoms of a non-metal or metalloid to those atoms.", "The remaining notes are on the crystal's structure and ground state.", "In a crystal of molecules, the gap in r²SCAN+rVV10 was typically 35 to 45% narrower than by G₀W₀ in our tests."], "structure": {"cell": {"a": 16.324, "c": 5.176}, "sites": [["C", "9b", 0.0174, 0.0931, 0], ["C", "9b", 0.0357, 0.1917, 0.01], ["C", "9b", 0.0937, 0.0761, 0.9968], ["C", "9b", 0.1402, 0.7071, 0.9291], ["C", "9b", 0.1756, 0.7026, 0.658], ["H", "9b", 0.0194, 0.8041, 0.8781], ["H", "9b", 0.024, 0.8113, 0.3721], ["H", "9b", 0.103, 0.2415, 0.0961], ["H", "9b", 0.0783, 0.716, 0.9174], ["H", "9b", 0.1342, 0.4472, 0.7654], ["H", "9b", 0.195, 0.7662, 0.0394], ["H", "9b", 0.1957, 0.7685, 0.5556], ["Br", "9b", 0.0442, 0.2459, 0.6561]], "relaxed_in": "r²SCAN+rVV10", "starting_structure": "a measured one from the Crystallography Open Database"}, "values": {"mean_charges_e": {"C": -0.01, "H": 0.03, "Br": -0.21}, "charges_of_unlike_sites_e": {"C1": 0.01, "C2": -0.03, "C3": -0.01, "C4": -0.02, "C5": 0.03, "H1": 0.01, "H2": 0.02, "H3": 0.08, "H4": 0.0, "H5": 0.09, "H6": 0.02, "H7": 0.02}, "mean_basin_volumes_Å3": {"C": 9.5, "H": 6.4, "Br": 35.8}}, "ground_state": {"method": "r²SCAN+rVV10", "program": "our DFT code", "energy_above_hull_meV_per_atom": 76, "magnetic_order": "none"}, "notes_on_the_results": {"notes": ["The basins leave out 4% of the cell, where the density is under 0.001 electrons per bohr³.", "The remaining notes are on the crystal's structure and ground state.", "Its volume ends 6% smaller than in the measured structure from which it began. The calculation leaves out thermal and zero-point expansion."]}, "run_times": {"this_property": ["Our DFT code, r²SCAN+rVV10 single point with Bader charges (39 atoms, 112 k-points): 19 s on 16 vCPUs (AMD EPYC)."]}}